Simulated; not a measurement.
{"series": "Capture at the levels of Ga_Si–N_O in α-quartz SiO₂", "what_changes": "the charge", "about": "These values are gathered from the members' own records, and the series may have further members that aren't given here. A pair of members is compared in the methods that have both. The methods disagree on it if two put it in opposite orders, each by more than any stated margin, and it's otherwise too close to tell if one is within that margin. Signs are counted likewise. A percentage is null where the mean size is within the margin. Agreement between methods doesn't show that they're right.", "quantities": [{"quantity": "the level above the valence band, in eV", "methods_and_checks": ["DFT, in supercells of 120 to 224 sites, with the screened hybrid HSE06, r²SCAN with 1/ε∞ of exact exchange (DD-r²SCAN), the middle-range hybrid HISS and plain r²SCAN. Each has its own band edges and its own curves, along the line between the two charges' minima. A small v is a vacancy. HSE06's levels passed their lab check, missing 55 measured ones, mostly in Si, Ge and GaN, by 0.13 eV on average (10% of the gap), while HISS's and r²SCAN's failed it. HSE06's differences within a host missed by 0.14 eV, nearly their own mean size, its only three in oxides were about 0.4 eV too shallow, and no gate oxide or silicon nitride was checked."], "members": [{"member": "(0/-1)", "note": "Its own record has further notes.", "HSE06": 2.95, "DD-r²SCAN": 4.79, "HISS": 3.69, "r²SCAN": 2.08}, {"member": "(-1/-2)", "note": "Its own record has further notes.", "HSE06": 5.42, "DD-r²SCAN": 7.41, "HISS": 6.29, "r²SCAN": 4.53}], "agreement": {"margin": 0.03, "all methods": {"on_each_member's_sign": {"disagree": 0}, "on_each_pair's_order": {"disagree": 0}}, "DD-r²SCAN against HSE06": {"on_each_member's_sign": {"disagree": 0}, "on_each_pair's_order": {"disagree": 0}, "mean_difference": 1.92, "mean_absolute_difference_as_percent_of_the_mean_size": 45.8, "mean_absolute_difference_in_changes_between_members_as_percent_of_their_mean_size": 6.1}, "HISS against HSE06": {"on_each_member's_sign": {"disagree": 0}, "on_each_pair's_order": {"disagree": 0}, "mean_difference": 0.805, "mean_absolute_difference_as_percent_of_the_mean_size": 19.2, "mean_absolute_difference_in_changes_between_members_as_percent_of_their_mean_size": 5.3}, "r²SCAN against HSE06": {"on_each_member's_sign": {"disagree": 0}, "on_each_pair's_order": {"disagree": 0}, "mean_difference": -0.88, "mean_absolute_difference_as_percent_of_the_mean_size": 21.0, "mean_absolute_difference_in_changes_between_members_as_percent_of_their_mean_size": 0.8}}}, {"quantity": "the mean of the two charges' relaxation energies, in eV", "methods_and_checks": ["DFT, in supercells of 120 to 224 sites, with the screened hybrid HSE06, r²SCAN with 1/ε∞ of exact exchange (DD-r²SCAN), the middle-range hybrid HISS and plain r²SCAN. Each has its own band edges and its own curves, along the line between the two charges' minima. A small v is a vacancy. These missed their lab check: 20 in HSE06, mostly in GaN, were too large by 0.17 eV on average (53% of their mean), as an offset and not a factor, though changes within a host were good to 28%."], "members": [{"member": "(0/-1)", "note": "Its own record has further notes.", "DD-r²SCAN": 1.67, "HISS": 1.65}, {"member": "(-1/-2)", "note": "Its own record has further notes.", "HSE06": 1.26, "DD-r²SCAN": 1.31, "HISS": 1.31, "r²SCAN": 1.22}]}, {"quantity": "the classical barrier to capturing an electron, in eV, where the level is in the gap and the curves give one under 2.5", "methods_and_checks": ["DFT, in supercells of 120 to 224 sites, with the screened hybrid HSE06, r²SCAN with 1/ε∞ of exact exchange (DD-r²SCAN), the middle-range hybrid HISS and plain r²SCAN. Each has its own band edges and its own curves, along the line between the two charges' minima. A small v is a vacancy. These missed their lab check: half of 16 in HSE06 were 0.12 to 2.3 eV where the measured activation energy is under 0.09, so a high one doesn't show that the real capture is slow."], "members": [{"member": "(0/-1)", "note": "Its own record has further notes. HSE06's, DD-r²SCAN's, HISS's and r²SCAN's rest on an extended curve."}, {"member": "(-1/-2)", "note": "Its own record has further notes."}]}]}